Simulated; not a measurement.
{"material": "amorphous Si₀.₇In₀.₃O₁.₈₅ on monolayer MoS₂", "family": "amorphous insulators on monolayer channels", "design": {"channel": "MoS2", "host": "Si", "guest": "In", "share": 0.3, "nitrogen": 0}, "what": "one periodic stack of amorphous Si₀.₇In₀.₃O₁.₈₅ and monolayer MoS₂, with two interfaces", "formula": "In14Mo12H8O89S24Si32", "method": "A stack is periodic, with one perfect trigonal prismatic sheet of 12 formula units between the two faces of a film of the insulator. The film was melted and quenched alone by the learned potential PET-MAD, with every mass set to 25 u, and four hydrogens on each face, which extra anions balance (two H₂O in an oxide). Restraints kept it within 21 Å, the anions apart, and each hydrogen on an anion near its face. That potential, with D3's dispersion, laid the sheet on the film and set the stack's height. Then r²SCAN+rVV10 relaxed its atoms for up to about eight steps at Γ, and r²SCAN at one other k-point lined up the sheet and the film's middle by the potentials at their atoms. The insulator's edges are medians over 6 cells of the glass alone, which PET-MAD quenched and r²SCAN relaxed. They are from PBE0 with 1/ε∞ of exact exchange, in one snapshot of PET-MAD's zero-point and 300 K vibrations. The sheet is cut from the 2H crystal, as r²SCAN+rVV10 relaxes that. Its edges are the free sheet's in HSE06, each moved as spin–orbit coupling moves r²SCAN's. The code is our DFT code, but for the crystal, the spin–orbit shifts and the glass's ε∞, which are VASP's.", "check_against_measurements": {"summary": "This method failed its check, against 20 barriers for holes by photoemission on MoS₂ and WS₂ of one or more layers. A change of insulator was 1.31 eV off (root mean square), where 0.5 was allowed and predicting no change gives 1.28. The values were 1.0 eV off, and the worst, one each of TiO₂ and ZnO, 2.5 eV. Three changes of channel on silica were 0.95 eV off, against 0.57. Six conduction edges by internal photoemission were from 0.4 eV too low to 1.4 eV too high. These figures are from before hydrogen was tethered to the anions in the melt. The channel's gap, which the barrier for electrons subtracts, is unchecked, as are the density, the permittivity and the bonds.", "properties": {}}, "caveats": ["The barriers rest on the dipoles of the film's faces, which the potential and the assumed amount of hydrogen set, and the standard errors leave that out. The potential feels no long-range field, and nothing keeps a film unpolarised. So a stack's barriers are for the film's middle, between faces whose own can differ by 2 eV. An insulator that is grown on a sheet may meet it quite differently, and its screening of the sheet's gap isn't included.", "A stack has a gap if r²SCAN gives it over 0.3 eV at its one k-point. The others are averaged in, and the mean is unsound if they are the majority.", "By our own rule, a cell is partly crystallised if its cations' strongest Bragg peak is over half a perfect crystal's. Glassy ones have 0.15 to 0.4 of it, and some lie between.", "The hybrid's gaps of these glasses can miss those of real films by about 2 eV either way. Silica's is 9.9 eV against a measured 8.9 (Afanas'ev and Stesmans, 2000).", "The quick quench leaves defects in some films, such as molecules of water, or silicon with under four anions."], "against_photoemission": "This very pair wasn't compared. In the check's SiO₂ on monolayer MoS₂, the insulator's conduction edge over the channel's valence edge is 1.41 eV above one group's measured value. In the check's SiO₂ on multilayer MoS₂, the insulator's conduction edge over the channel's valence edge is 0.97 eV above one group's measured value. This design may miss by another amount.", "this_stack": {"electron_barrier_ev": 0.961, "hole_barrier_ev": 3.328, "r2scan_gap_at_one_k_point_ev": 1.826}, "mean_of_all_stacks": {"electron_barrier_ev": 0.932, "hole_barrier_ev": 3.357, "percent_with_a_gap": 100.0}, "partly_crystallised": false, "strongest_bragg_peak_of_the_cations": 0.209, "closest_pair_across_without_hydrogen": {"atoms": "S–In", "angstrom": 2.61}, "hydrogens_on_no_anion": 0, "oxygens_with_two_or_more_hydrogens": 1, "silicons_with_under_four_anions": 0, "quench_ps": 14.4, "structure_from_learned_potential": {"lattice_angstrom": [[11.0, 0.0, 0.0], [-5.5, 9.526, 0.0], [0.0, 0.0, 27.468]], "sites_fractional": [["Mo", 0.1937, 0.6782, 0.0526], ["S", 0.8587, 0.344, 0.9951], ["S", 0.8601, 0.344, 0.1068], ["Mo", 0.3586, 0.0101, 0.0533], ["S", 0.0264, 0.6792, 0.9963], ["S", 0.0253, 0.6757, 0.1095], ["Mo", 0.1927, 0.1773, 0.0532], ["S", 0.8609, 0.8445, 0.9974], ["S", 0.8589, 0.8448, 0.1102], ["Mo", 0.3606, 0.5117, 0.0523], ["S", 0.0257, 0.176, 0.9963], ["S", 0.0258, 0.1793, 0.1094], ["Mo", 0.5259, 0.8443, 0.0528], ["S", 0.1946, 0.513, 0.9955], ["S", 0.1937, 0.511, 0.1084], ["Mo", 0.5252, 0.3438, 0.053], ["S", 0.1923, 0.0096, 0.9973], ["S", 0.1931, 0.0116, 0.1103], ["Mo", 0.6924, 0.6775, 0.0533], ["S", 0.3596, 0.3439, 0.9964], ["S", 0.3595, 0.3452, 0.1094], ["Mo", 0.8589, 0.0109, 0.0532], ["S", 0.5274, 0.6788, 0.9961], ["S", 0.5255, 0.6782, 0.1097], ["Mo", 0.6913, 0.1761, 0.052], ["S", 0.3601, 0.8451, 0.9963], ["S", 0.3594, 0.844, 0.1095], ["Mo", 0.8586, 0.5108, 0.0521], ["S", 0.5236, 0.1768, 0.9963], ["S", 0.5258, 0.1772, 0.1095], ["Mo", 0.0265, 0.8445, 0.0539], ["S", 0.6909, 0.511, 0.9963], ["S", 0.6928, 0.5101, 0.1094], ["Mo", 0.027, 0.3444, 0.0515], ["S", 0.6923, 0.0092, 0.9959], ["S", 0.6918, 0.0116, 0.1094], ["O", 0.271, 0.1563, 0.3998], ["In", 0.7996, 0.6287, 0.3348], ["O", 0.9268, 0.6771, 0.4374], ["O", 0.4915, 0.7346, 0.8746], ["O", 0.6482, 0.5165, 0.5127], ["O", 0.391, 0.5977, 0.7783], ["O", 0.2674, 0.3281, 0.4662], ["O", 0.1782, 0.1018, 0.7341], ["Si", 0.7443, 0.4887, 0.67], ["O", 0.7809, 0.907, 0.4921], ["Si", 0.1071, 0.1685, 0.7668], ["O", 0.1728, 0.0706, 0.3061], ["O", 0.7557, 0.8142, 0.8961], ["O", 0.0589, 0.8956, 0.6684], ["O", 0.3696, 0.5384, 0.3846], ["Si", 0.4002, 0.7056, 0.6289], ["Si", 0.8842, 0.315, 0.2255], ["Si", 0.011, 0.3657, 0.7609], ["O", 0.1967, 0.2374, 0.8162], ["O", 0.2192, 0.1537, 0.6396], ["O", 0.0818, 0.2429, 0.4015], ["O", 0.1203, 0.5049, 0.7904], ["O", 0.1021, 0.7456, 0.3605], ["O", 0.4417, 0.2374, 0.3289], ["Si", 0.1714, 0.1864, 0.4341], ["O", 0.8612, 0.3714, 0.5186], ["O", 0.5421, 0.6999, 0.6344], ["O", 0.5048, 0.4318, 0.7848], ["O", 0.4521, 0.8651, 0.6116], ["O", 0.3979, 0.4271, 0.6564], ["Si", 0.88, 0.0482, 0.2646], ["Si", 0.9715, 0.3374, 0.5438], ["In", 0.5234, 0.0018, 0.3605], ["O", 0.5877, 0.6257, 0.7179], ["O", 0.1048, 0.5764, 0.4261], ["Si", 0.6134, 0.221, 0.6332], ["O", 0.4738, 0.6677, 0.2535], ["O", 0.3857, 0.1285, 0.2419], ["Si", 0.1057, 0.7628, 0.5656], ["O", 0.4842, 0.8972, 0.4241], ["Si", 0.0434, 0.743, 0.6751], ["O", 0.3295, 0.9573, 0.319], ["O", 0.8334, 0.5943, 0.2576], ["Si", 0.5276, 0.5554, 0.3925], ["O", 0.0799, 0.0555, 0.4691], ["O", 0.0076, 0.3698, 0.5998], ["O", 0.2949, 0.6389, 0.6747], ["Si", 0.6472, 0.8054, 0.8532], ["Si", 0.5742, 0.9741, 0.5747], ["Si", 0.8488, 0.0105, 0.5411], ["Si", 0.0313, 0.9266, 0.2898], ["O", 0.7602, 0.4315, 0.3526], ["O", 0.3636, 0.6329, 0.4901], ["In", 0.2875, 0.7145, 0.7533], ["In", 0.4575, 0.3603, 0.5021], ["O", 0.8941, 0.1726, 0.2297], ["Si", 0.87, 0.1011, 0.8206], ["O", 0.5987, 0.5891, 0.34], ["O", 0.6158, 0.1336, 0.5863], ["O", 0.0213, 0.4421, 0.1996], ["O", 0.0965, 0.2899, 0.7372], ["O", 0.2177, 0.6796, 0.2867], ["Si", 0.0914, 0.7142, 0.4199], ["O", 0.9503, 0.047, 0.7835], ["In", 0.3195, 0.5864, 0.3167], ["In", 0.5656, 0.8053, 0.4692], ["O", 0.1848, 0.1521, 0.9067], ["O", 0.505, 0.1494, 0.4089], ["O", 0.9573, 0.7164, 0.537], ["In", 0.5652, 0.1246, 0.2334], ["In", 0.2926, 0.5784, 0.8476], ["O", 0.0929, 0.8248, 0.2704], ["O", 0.7363, 0.2744, 0.2004], ["Si", 0.4381, 0.2407, 0.3879], ["Si", 0.5474, 0.5754, 0.6629], ["O", 0.7564, 0.3742, 0.6357], ["O", 0.9676, 0.154, 0.8704], ["O", 0.3107, 0.5933, 0.5858], ["Si", 0.3308, 0.1046, 0.2965], ["O", 0.485, 0.1773, 0.7616], ["O", 0.1913, 0.8543, 0.4499], ["Si", 0.2502, 0.5948, 0.5334], ["O", 0.9511, 0.4052, 0.7135], ["O", 0.5162, 0.9336, 0.5189], ["In", 0.0822, 0.4968, 0.6577], ["Si", 0.0232, 0.2624, 0.3477], ["O", 0.6116, 0.6694, 0.4334], ["O", 0.3694, 0.146, 0.5016], ["Si", 0.4655, 0.0568, 0.7218], ["Si", 0.5531, 0.8411, 0.2674], ["O", 0.0767, 0.6913, 0.6209], ["O", 0.9684, 0.9758, 0.2452], ["Si", 0.3646, 0.2938, 0.6228], ["O", 0.9685, 0.9741, 0.557], ["O", 0.2732, 0.7542, 0.8293], ["In", 0.2132, 0.4767, 0.4394], ["O", 0.1338, 0.7243, 0.7149], ["O", 0.4871, 0.2548, 0.6238], ["Si", 0.5331, 0.5903, 0.7735], ["O", 0.6626, 0.5484, 0.6372], ["O", 0.2079, 0.4027, 0.8888], ["O", 0.6582, 0.1636, 0.3128], ["Si", 0.794, 0.3188, 0.3298], ["O", 0.1272, 0.4368, 0.5156], ["O", 0.3283, 0.0205, 0.688], ["Si", 0.1879, 0.7942, 0.3095], ["O", 0.917, 0.8409, 0.331], ["In", 0.829, 0.5248, 0.4993], ["O", 0.717, 0.9637, 0.5777], ["O", 0.3243, 0.3072, 0.5664], ["O", 0.1785, 0.6902, 0.5349], ["In", 0.9365, 0.8452, 0.4825], ["O", 0.4516, 0.9182, 0.7441], ["O", 0.5063, 0.3989, 0.4112], ["O", 0.4966, 0.8205, 0.3232], ["O", 0.7214, 0.9192, 0.268], ["O", 0.8978, 0.2922, 0.3648], ["O", 0.8847, 0.6258, 0.685], ["O", 0.7162, 0.9707, 0.8333], ["O", 0.5032, 0.9183, 0.2302], ["O", 0.2079, 0.9265, 0.5671], ["O", 0.8807, 0.3815, 0.2787], ["O", 0.594, 0.1328, 0.682], ["O", 0.8851, 0.2423, 0.795], ["O", 0.6554, 0.4088, 0.7172], ["O", 0.6964, 0.3672, 0.8116], ["In", 0.3973, 0.9917, 0.4705], ["O", 0.9235, 0.1763, 0.5289], ["O", 0.1481, 0.3854, 0.3179], ["Si", 0.584, 0.3449, 0.7696], ["O", 0.6525, 0.7067, 0.8089], ["O", 0.9414, 0.1149, 0.318], ["Si", 0.1405, 0.2429, 0.8709], ["In", 0.1863, 0.0918, 0.5463], ["Si", 0.1963, 0.0423, 0.6834], ["H", 0.845, 0.5113, 0.2588], ["H", 0.0837, 0.5149, 0.2218], ["H", 0.9253, 0.6712, 0.2478], ["H", 0.4499, 0.6416, 0.2198], ["H", 0.3612, 0.8344, 0.839], ["H", 0.8483, 0.8951, 0.8946], ["H", 0.7573, 0.462, 0.8219], ["H", 0.2816, 0.1768, 0.9046]]}, "structure_after_r2scan": {"lattice_angstrom": [[11.0, 0.0, 0.0], [-5.5, 9.526, 0.0], [0.0, 0.0, 27.468]], "sites_fractional": [["Mo", 0.204, 0.636, 0.0567], ["S", 0.8711, 0.3026, 0.9994], ["S", 0.8734, 0.3028, 0.1121], ["Mo", 0.3682, 0.9673, 0.0569], ["S", 0.0372, 0.6365, 0.9997], ["S", 0.0372, 0.6367, 0.1134], ["Mo", 0.2047, 0.1367, 0.0568], ["S", 0.8711, 0.8034, 0.0002], ["S", 0.8713, 0.8035, 0.1139], ["Mo", 0.3714, 0.4706, 0.0568], ["S", 0.0372, 0.1356, 0.0001], ["S", 0.0383, 0.1372, 0.1138], ["Mo", 0.5376, 0.8037, 0.0567], ["S", 0.2055, 0.4706, 0.9997], ["S", 0.2047, 0.4698, 0.1134], ["Mo", 0.5379, 0.3052, 0.0576], ["S", 0.2039, 0.9698, 0.9998], ["S", 0.203, 0.9692, 0.1139], ["Mo", 0.7045, 0.637, 0.057], ["S", 0.3724, 0.3042, 0.0003], ["S", 0.3702, 0.3041, 0.114], ["Mo", 0.8709, 0.9699, 0.0571], ["S", 0.5382, 0.6372, 0.9998], ["S", 0.5376, 0.6375, 0.1139], ["Mo", 0.7057, 0.1359, 0.0568], ["S", 0.3704, 0.8027, 0.9996], ["S", 0.3695, 0.8012, 0.1136], ["Mo", 0.8707, 0.4695, 0.0566], ["S", 0.5371, 0.1366, 0.0009], ["S", 0.5356, 0.1339, 0.113], ["Mo", 0.0375, 0.8034, 0.0568], ["S", 0.7034, 0.4699, 0.0001], ["S", 0.7058, 0.4717, 0.114], ["Mo", 0.0389, 0.3034, 0.0563], ["S", 0.7047, 0.9699, 0.9997], ["S", 0.7045, 0.9694, 0.114], ["O", 0.268, 0.1706, 0.3969], ["In", 0.8099, 0.6514, 0.3442], ["O", 0.9201, 0.6952, 0.4279], ["O", 0.4875, 0.7418, 0.8733], ["O", 0.6527, 0.5184, 0.5079], ["O", 0.3884, 0.6048, 0.7771], ["O", 0.2704, 0.3439, 0.4654], ["O", 0.1786, 0.111, 0.7335], ["Si", 0.7393, 0.4942, 0.6694], ["O", 0.7783, 0.9237, 0.4888], ["Si", 0.1074, 0.1755, 0.7674], ["O", 0.1787, 0.0901, 0.302], ["O", 0.7491, 0.8151, 0.8968], ["O", 0.0533, 0.9024, 0.6697], ["O", 0.3683, 0.5558, 0.3828], ["Si", 0.3996, 0.7109, 0.6267], ["Si", 0.8756, 0.3316, 0.2292], ["Si", 0.0069, 0.37, 0.7606], ["O", 0.1973, 0.2399, 0.8169], ["O", 0.2156, 0.1598, 0.6384], ["O", 0.0871, 0.2642, 0.4013], ["O", 0.117, 0.5144, 0.7877], ["O", 0.1113, 0.7565, 0.3577], ["O", 0.4439, 0.2488, 0.3262], ["Si", 0.174, 0.2033, 0.433], ["O", 0.8582, 0.3809, 0.5156], ["O", 0.5423, 0.7067, 0.6326], ["O", 0.5018, 0.4385, 0.784], ["O", 0.4486, 0.871, 0.6105], ["O", 0.3965, 0.4334, 0.6564], ["Si", 0.8741, 0.065, 0.2668], ["Si", 0.9689, 0.3507, 0.5428], ["In", 0.5222, 0.0157, 0.36], ["O", 0.5859, 0.634, 0.7171], ["O", 0.093, 0.5892, 0.4292], ["Si", 0.6105, 0.228, 0.6324], ["O", 0.4753, 0.6832, 0.2528], ["O", 0.3854, 0.1419, 0.2371], ["Si", 0.095, 0.7702, 0.5615], ["O", 0.4721, 0.9044, 0.4227], ["Si", 0.0322, 0.7471, 0.6716], ["O", 0.3298, 0.9706, 0.3147], ["O", 0.8244, 0.6121, 0.2654], ["Si", 0.5247, 0.5696, 0.392], ["O", 0.0788, 0.0714, 0.4672], ["O", 0.0098, 0.3937, 0.598], ["O", 0.2957, 0.6405, 0.6724], ["Si", 0.6444, 0.8107, 0.8533], ["Si", 0.5692, 0.9811, 0.5734], ["Si", 0.8444, 0.0206, 0.5394], ["Si", 0.0328, 0.9456, 0.2901], ["O", 0.7634, 0.4491, 0.3594], ["O", 0.3562, 0.6452, 0.4871], ["In", 0.2831, 0.7177, 0.7503], ["In", 0.4566, 0.3714, 0.5012], ["O", 0.8835, 0.1872, 0.2321], ["Si", 0.8705, 0.1064, 0.8215], ["O", 0.6081, 0.6138, 0.3417], ["O", 0.6136, 0.1411, 0.5855], ["O", 0.0161, 0.4553, 0.2032], ["O", 0.0969, 0.2976, 0.7384], ["O", 0.2137, 0.6915, 0.2815], ["Si", 0.0892, 0.7299, 0.4166], ["O", 0.9505, 0.0538, 0.7837], ["In", 0.3185, 0.6025, 0.3138], ["In", 0.5591, 0.8181, 0.4678], ["O", 0.1926, 0.1683, 0.9084], ["O", 0.497, 0.1603, 0.4087], ["O", 0.9542, 0.7245, 0.5278], ["In", 0.544, 0.1249, 0.2079], ["In", 0.2895, 0.5879, 0.8461], ["O", 0.0885, 0.8399, 0.2691], ["O", 0.7319, 0.2988, 0.2031], ["Si", 0.4354, 0.2531, 0.3851], ["Si", 0.5457, 0.5826, 0.6622], ["O", 0.7536, 0.3811, 0.6352], ["O", 0.9683, 0.1572, 0.8711], ["O", 0.3155, 0.6026, 0.5822], ["Si", 0.3356, 0.1189, 0.2921], ["O", 0.4781, 0.1817, 0.76], ["O", 0.1811, 0.8686, 0.4483], ["Si", 0.246, 0.6035, 0.5317], ["O", 0.9413, 0.4006, 0.7127], ["O", 0.5101, 0.9439, 0.5177], ["In", 0.0768, 0.509, 0.6594], ["Si", 0.0265, 0.2827, 0.3476], ["O", 0.6041, 0.6775, 0.4355], ["O", 0.3632, 0.1562, 0.5007], ["Si", 0.4604, 0.062, 0.7202], ["Si", 0.5493, 0.857, 0.266], ["O", 0.0516, 0.697, 0.6159], ["O", 0.9612, 0.9912, 0.2473], ["Si", 0.3621, 0.301, 0.6222], ["O", 0.9631, 0.9813, 0.554], ["O", 0.2693, 0.7625, 0.8259], ["In", 0.2075, 0.4892, 0.4369], ["O", 0.1286, 0.7147, 0.7053], ["O", 0.4836, 0.2607, 0.6226], ["Si", 0.5307, 0.5974, 0.7728], ["O", 0.6601, 0.5552, 0.636], ["O", 0.2013, 0.4112, 0.8863], ["O", 0.6694, 0.1795, 0.3214], ["Si", 0.7962, 0.3364, 0.3349], ["O", 0.1237, 0.4458, 0.5135], ["O", 0.3231, 0.025, 0.6862], ["Si", 0.1888, 0.8086, 0.3051], ["O", 0.9293, 0.8646, 0.3346], ["In", 0.8329, 0.5325, 0.4885], ["O", 0.7105, 0.9679, 0.5754], ["O", 0.3236, 0.3178, 0.5659], ["O", 0.1747, 0.6987, 0.5347], ["In", 0.9332, 0.8605, 0.4785], ["O", 0.4449, 0.9221, 0.742], ["O", 0.5009, 0.4112, 0.4081], ["O", 0.485, 0.8322, 0.3209], ["O", 0.7165, 0.9354, 0.2712], ["O", 0.9134, 0.3241, 0.3679], ["O", 0.8765, 0.6321, 0.687], ["O", 0.7162, 0.9763, 0.8335], ["O", 0.5018, 0.9306, 0.2267], ["O", 0.198, 0.9339, 0.5643], ["O", 0.8755, 0.3988, 0.2824], ["O", 0.5895, 0.1382, 0.6809], ["O", 0.8859, 0.2487, 0.7965], ["O", 0.6467, 0.4117, 0.7155], ["O", 0.6914, 0.3689, 0.8095], ["In", 0.3898, 0.0027, 0.4692], ["O", 0.9205, 0.1878, 0.5307], ["O", 0.1514, 0.401, 0.3161], ["Si", 0.578, 0.3493, 0.7683], ["O", 0.6495, 0.7121, 0.8087], ["O", 0.9395, 0.1332, 0.3198], ["Si", 0.1412, 0.2503, 0.8712], ["In", 0.182, 0.1034, 0.5451], ["Si", 0.1926, 0.0495, 0.6827], ["H", 0.8253, 0.5234, 0.2641], ["H", 0.0776, 0.5316, 0.2246], ["H", 0.9162, 0.6826, 0.253], ["H", 0.4629, 0.6521, 0.2193], ["H", 0.3561, 0.8452, 0.8353], ["H", 0.8413, 0.8969, 0.8974], ["H", 0.7472, 0.4605, 0.8235], ["H", 0.2788, 0.1727, 0.899]]}, "definitions": "The barrier for holes is the channel's valence edge less the insulator's, and that for electrons is the insulator's conduction edge less the channel's. By our own rule, the glass's valence edge passes over one filled level for every 20 anions, which in oxides usually puts it 0.2 to 0.7 eV under the highest, and with nitrogen can put it further. Its conduction edge passes over up to as many empty levels that are spread over fewer than ten atoms.", "run_times": ["r²SCAN and HSE06 on the channel in our DFT code, 2 runs (3 to 12 atoms): 8 to 30 s each on 16 vCPUs (AMD EPYC, Intel Xeon).", "melt, quench and vibrations of the glass with PET-MAD, 6 runs (114 atoms): 982 to 2,433 s each on 4 vCPUs (AMD EPYC, Intel Xeon).", "r²SCAN relaxation of the glass in our DFT code, 6 runs (114 atoms): 169 to 871 s each on 16 vCPUs (AMD EPYC).", "levels of the glass in our DFT code, once with HSE06 and twice with dielectric-dependent PBE0, 6 runs (114 atoms): 224 to 429 s each on 16 vCPUs (AMD EPYC, Intel Xeon).", "melt and quench of the film with PET-MAD, 16 runs (143 atoms): 878 to 2,647 s each on 4 vCPUs (AMD EPYC, Intel Xeon).", "relaxation of the sheet on the film with PET-MAD and D3, 16 runs (179 atoms): 324 to 629 s each on 4 vCPUs (AMD EPYC).", "r²SCAN+rVV10 relaxation of the stack in our DFT code, 16 runs (179 atoms): 56 to 141 s each on 16 vCPUs (AMD EPYC, Intel Xeon)."]}